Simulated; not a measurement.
{"material": "amorphous Al₃₂Ge₇Te₆₁ oxide", "nominal_atomic_percent": {"Al": 11.27, "Ge": 2.46, "O": 64.79, "Te": 21.48}, "how_its_cells_were_made": "The learned potential PET-MAD-S 1.6 cooled 6 melts of about 100 atoms (starting temperature 3100 to 3400 K) at 69 to 75 K/ps, with its pressure corrected to DFT's, to 45% of their starting temperature, and then to 300 K in a few ps. VASP, in r²SCAN+rVV10 without spin, then relaxed each glass's atoms and volume at 0 K. Springs kept the hot anions from pairing. So fast a quench leaves more disorder than a real glass has, and the composition may really crystallise or unmix.", "cells": 6, "density": {"method": "The volume that VASP's r²SCAN+rVV10 gave after the learned potential's quench.", "known_error": "It was 4% from the measured density (root mean square) in 45 oxide glasses and dense films.", "g_per_cm3": 4.75}, "thermal_conductivity": {"method": "Calculated by the harmonic theory of Allen and Feldman, in r²SCAN+rVV10 without spin, by our plane-wave PAW DFT code. That relaxed each cell's atoms again at its volume, to 0.003 eV/Å, and found its force constants by perturbation theory, at 500 eV and Γ. They were interpolated to 4×4×4 wavevectors, with the long-ranged forces of the Born charges. A mode's diffusivity sums its couplings to the others by the heat flux, and we gave that sum's delta function a Gaussian's standard deviation of 1 to 1.1 meV, which is four spacings of the lower half of the modes. The modes have Bose–Einstein statistics, and the structure is frozen at every temperature. Anharmonicity, the long free paths of sound waves, any electrons' heat and a film's interfaces are left out.", "known_error": "It usually reads low, and it failed its check on films. For about 55 bulk oxide glasses at room temperature, it gave a median 0.8 of the measured value, and 0.65 to 1.1 for eight in ten. About a quarter of those were measured as diffusivities, which we multiplied by our own heat capacities. For 19 oxide and nitride films the median was 0.8 too, but that range was 0.5 to 1.6, and it predicted the changes between one laboratory's films no better than assuming none. In–Zn and In–Ga–Zn oxides read 0.45 to 0.75, and no oxide of Hf or Zr could be checked. Other temperatures are nearly unchecked, and the cold values can be much lower still, as Si₃N₄'s was at 100 K.", "numerical_tests": "In tests on three to fourteen oxide cells each, other k-points, a higher cutoff or HSE06 moved the value at 300 K by under 2%. Twice the atoms moved Al₂O₃'s by 2%, and SiO₂'s by −1 ± 8%. VASP's force constants, with our own sum, agreed within 3% in two cells.", "at_300_k_w_per_m_k": 0.543, "its_standard_error_over_the_cells": 0.008, "by_cell_at_300_k_w_per_m_k": {"1": 0.531, "2": 0.514, "3": 0.569, "4": 0.549, "5": 0.554, "6": 0.542}, "thermal_diffusivity_at_300_k_mm2_per_s": 0.265, "by_temperature_w_per_m_k": {"100 K": 0.31, "150 K": 0.402, "200 K": 0.465, "250 K": 0.51, "300 K": 0.543, "400 K": 0.586, "500 K": 0.611, "600 K": 0.626}}, "minimum_thermal_conductivity": {"method": "Cahill and Pohl's formula, for comparison, with the speeds of sound from Voigt's averages of VASP's r²SCAN+rVV10 elastic constants. For those a learned potential proposed how the ions follow a strain.", "known_error": "For about 75 oxides and nitrides, the value at 300 K was a median 1.0 times the measured one, and 0.7 to 1.6 for eight in ten. Such cells' Young's moduli average about a fifth under the measured ones, so the speeds are probably a tenth low.", "longitudinal_and_transverse_speeds_km_per_s": [3.6, 2.11], "at_300_k_w_per_m_k": 0.68, "at_high_temperature_w_per_m_k": 0.72}, "thermodynamics": {"method": "Our harmonic sums over the same r²SCAN+rVV10 modes of our DFT code, at constant volume.", "known_error": "They weren't checked against measurements. They leave out anharmonicity, expansion, the glass transition and the configurational entropy.", "heat_capacity_j_per_g_k": {"100 K": 0.195, "150 K": 0.277, "200 K": 0.342, "250 K": 0.393, "300 K": 0.431, "400 K": 0.483, "500 K": 0.514, "600 K": 0.534}, "vibrational_entropy_at_300_k_j_per_k_and_mole_of_atoms": 21.0, "zero_point_energy_mev_per_atom": 71.4}, "vibrations": {"method": "Our sums over the same harmonic r²SCAN+rVV10 modes and Allen–Feldman diffusivities of our DFT code, with the cells pooled. A participation ratio is 1 where all atoms share a mode's energy equally.", "known_error": "They weren't checked against measurements. In four cells of various glasses, VASP's wavenumbers agreed within about 5 cm⁻¹ (root mean square). So small a cell describes the lowest band poorly, and overstates a localised mode's participation ratio.", "columns": ["per cent of the modes", "their mean diffusivity in mm²/s", "per cent of the conductivity at 300 K", "their mean participation ratio at Γ", "per cent of the infrared intensity at Γ, by the Born charges of every cell"], "by_wavenumber_per_cm": {"0 to 100": [13.0, 0.44, 29.1, 0.28, 1.6], "100 to 200": [17.4, 0.292, 25.0, 0.36, 4.8], "200 to 300": [15.7, 0.268, 19.2, 0.39, 10.8], "300 to 400": [12.8, 0.22, 11.5, 0.34, 11.4], "400 to 500": [9.1, 0.144, 4.7, 0.21, 8.8], "500 to 600": [8.7, 0.128, 3.3, 0.16, 15.2], "600 to 700": [7.2, 0.175, 3.0, 0.16, 18.2], "700 to 800": [7.8, 0.18, 2.7, 0.15, 15.0], "800 to 900": [5.6, 0.144, 1.2, 0.09, 9.3], "900 to 1000": [2.5, 0.084, 0.3, 0.04, 4.8], "1000 to 1100": [0.1, 0.018, 0.0, 0.02, 0.1]}}, "dielectric_response": {"method": "Perturbation theory in r²SCAN+rVV10 by our DFT code, on a shifted 2×2×2 mesh, with the ions' part from the harmonic modes at Γ. One soft mode can dominate that part in a cell, so these are medians over every cell.", "known_error": "These weren't themselves checked against measurements. In 356 oxide cells both constants were a median 2% above those of a method in VASP, whose static constant erred by about 25% against measured oxides. That one was 1.6 to 1.8 times too high for five of nine films with much La or Zr, and only 0.4 to 0.6 of the four highest measured constants, those of Nb₂O₅, SrTa₂O₆, LaLuO₃ and a bismuth borate.", "electronic_dielectric_constant": 3.73, "static_dielectric_constant": 14.7, "mean_born_charges_e": {"Al": 3.03, "Ge": 3.64, "O": -1.97, "Te": 3.95}}, "run_times": ["r²SCAN+rVV10 relaxation, perturbation theory with a field and Allen–Feldman sums in our DFT code, 6 runs (97 to 102 atoms): 626 to 692 s each on 16 vCPUs (AMD EPYC)."]}